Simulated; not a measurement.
{"formula": "ZnMn3O10", "space_group": "P-1", "property": "orbital make-up of the electronic states", "method": {"name": "r²SCAN+U+rVV10 (U = 1.7 eV on Mn), with Löwdin's projections of the states", "program": "our DFT code", "known_error": "In our tests on eleven compounds of Cr to Ni, VASP's U, which acts on other orbitals than our DFT code's, gave the d states 1 to 9 points more of the valence edge, in one made the lowest empty state another band's, and moved the d states' centre up by up to 0.4 eV and the anion's p down by up to 0.6 in the five where those were compared, while another choice of orbitals often changes a share by 10 to 60% of itself."}, "notes": ["Our DFT code projects the states on free atoms' orbitals, made orthogonal by Löwdin's method, and our own script averages over energy, so counts and shares are approximate.", "A shell's centre is the mean energy of the middle 80% of its filled states, over all its element's atoms, and its marks are the means around their 10% and 90% points. Its count includes its share of the bonds, so a formally empty shell has one too.", "What a shell has below the lowest energy that is counted, as in the 2s bands of N, O and F, is left out, so its count can be short.", "In our tests against measurement (in arXiv:1505.05245 and arXiv:2007.11150), r²SCAN put the d states of Zn and Cd 1.6 to 3.2 eV too high.", "Energies are from the valence-band top, and states are counted down to −12 eV, or −17 for Zn 3d. A shell may have gaps between its marks, so its centre is a mean and needn't be a level. Weight in a distant band can pull a mark far out, and the centre too.", "The U lowers the filled states of the shell that it acts on and raises the empty ones, so these figures depend on its size.", "The shares of the highest filled and the lowest empty state are means over any states that are degenerate with them. Those within 0.3 eV can differ, since a flatter band nearby can outweigh that state.", "The rest of the states lies in shells that aren't named, such as most elements' outer s, or in no orbital, as between the atoms. Most metals' empty p shells aren't projected on, so their neighbours' counts and shares take in part of that weight.", "The remaining notes are on the crystal's structure and ground state.", "In our tests on oxides, the gap in r²SCAN with a U missed measured ones by 0.5 eV on average, and was about as often too wide as too narrow.", "r²SCAN+U+rVV10 can choose the wrong magnetic order, or give one to a crystal that really has none."], "caution": "The crystal's structure or ground state is in some doubt; see the notes after the results.", "structure": {"cell": {"a": 7.568, "b": 7.563, "c": 7.85, "alpha": 114.08, "beta": 82.39, "gamma": 119.93}, "sites": [["Zn", "2i", 0.0219, 0.1039, 0.2175], ["Mn", "2i", 0.1427, 0.7146, -0.0006], ["Mn", "2i", 0.2856, 0.4288, 0.0017], ["Mn", "2i", 0.4281, 0.1431, 0.0006], ["O", "2i", 0.0392, 0.1934, 0.8564], ["O", "2i", 0.0595, 0.468, 0.4966], ["O", "2i", 0.1089, 0.5386, 0.1354], ["O", "2i", 0.2024, 0.0065, 0.5092], ["O", "2i", 0.1953, 0.8788, 0.854], ["O", "2i", 0.2204, 0.1659, 0.4924], ["O", "2i", 0.32, 0.6035, 0.8679], ["O", "2i", 0.2772, 0.279, 0.1476], ["O", "2i", 0.3911, 0.9673, 0.1344], ["O", "2i", 0.46, 0.3144, 0.8658]], "relaxed_in": "r²SCAN+U+rVV10 (U = 1.7 eV on Mn)", "starting_structure": "a calculated one from the Alexandria database"}, "values": {"filled_shells": {"Zn 3d": {"electrons_per_atom": 9.9, "centre_eV": -4.91, "lower_mark_eV": -5.8, "upper_mark_eV": -2.7}, "Mn 3d": {"electrons_per_atom": 4.8, "centre_eV": -3.72, "lower_mark_eV": -5.9, "upper_mark_eV": -1.2}, "O 2p": {"electrons_per_atom": 4.6, "centre_eV": -3.22, "lower_mark_eV": -6.9, "upper_mark_eV": -0.6}}, "shares_within_0.3_eV_of_the_valence_band_top_percent": {"O 2p": 79, "Mn 3d": 15, "Zn 3d": 5, "the rest": 2}, "shares_within_0.3_eV_of_the_conduction_band_bottom_percent": {"O 2p": 91, "Mn 3d": 4, "the rest": 5}, "shares_of_the_highest_filled_state_percent": {"O 2p": 73, "Mn 3d": 20, "Zn 3d": 6, "the rest": 2}, "shares_of_the_lowest_empty_state_percent": {"O 2p": 88, "Mn 3d": 4, "the rest": 7}}, "ground_state": {"method": "r²SCAN+U+rVV10", "program": "our DFT code", "energy_above_hull_meV_per_atom": 75, "magnetic_order": "antiferromagnetic", "kind_of_order_is_decided_in_this_method": false}, "notes_on_the_results": {"notes": ["The remaining notes are on the crystal's structure and ground state.", "The crystal's relaxation moved far from the starting structure.", "The crystal holds O₂ or O₃ units that are hardly reduced. They gain from oxygen's fitted energy without having reacted, so it looks more stable than it is.", "The magnetic order is undecided, since the lowest states are too close to rank with confidence.", "In its magnetic order, a distortion shifts atoms by up to 0.02 Å, which is averaged out in the structure that is given."]}, "run_times": {"this_property": ["Our DFT code, r²SCAN+U+rVV10 single point with density of states (56 atoms, 48 k-points, 324-point k-mesh for the density of states, spin-polarised): 34 min on 16 vCPUs (Intel Xeon)."]}}